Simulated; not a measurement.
{"formula": "Lu2Si2O7", "space_group": "P4_32_12", "property": "band gap", "method": {"name": "HSE06, without phonons or spin–orbit coupling, but for the values that name the coupling", "program": "dft"}, "notes": ["The change that spin–orbit coupling makes to the gap is from HSE06 made self-consistent with it.", "The remaining notes are on the crystal's structure and ground state.", "A real form can lie above another if it is made at high pressure or temperature. DFT can also misrank two forms, as r²SCAN puts rutile above anatase, and hcp Co above bcc."], "caution": "The crystal's structure or ground state is in some doubt; see the notes after the results.", "structure": {"cell": {"a": 6.556, "c": 11.953}, "sites": [["Lu", "8b", 0.1248, 0.3523, 0.3841], ["Si", "8b", 0.0987, 0.1528, 0.8721], ["O", "4a", 0.185, 0.185, 0], ["O", "8b", 0.0286, 0.0683, 0.6248], ["O", "8b", 0.0536, 0.6649, 0.3239], ["O", "8b", 0.1385, 0.3058, 0.2017]], "relaxed_in": "r²SCAN", "starting_structure": "a measured one from the Crystallography Open Database"}, "values": {"band_gap_eV": 7.03, "gap_type": "indirect", "valence_top_at": "X", "conduction_bottom_at": "Γ", "least_direct_gap_eV": 7.14, "least_direct_gap_at": "Γ", "band_gap_with_spin_orbit_eV": 7.02, "least_direct_gap_with_spin_orbit_eV": 7.14}, "measured": ["Measured on Lu2Si2O7 (C2/m): optical gap 7.15 eV (10 K, exciton peak in synchrotron VUV luminescence excitation)."], "ground_state": {"method": "r²SCAN", "program": "dft", "energy_above_hull_meV_per_atom": 9, "band_gap_eV": 5.88, "magnetic_order": "none"}, "notes_on_the_results": {"notes": ["The remaining notes are on the crystal's structure and ground state.", "The crystal lies 9 meV per atom above another structure of this formula, a measured one (COD 8100597) in space group C2/m."], "on_the_method": {"known_error": "In our tests on 19 crystals other than halides to which it gave over 6 eV, HSE06 missed the measured gap, mostly an edge of absorption, by 0.65 eV on average, and was usually too narrow."}}, "run_times": {"this_property": ["HSE06 single point with band energies, 2 runs (44 atoms): 96 s (8 k-points, bands at 1 k-point) and 4.1 min (18 k-points, bands at 2 k-points) on 16 vCPUs (AMD EPYC).", "r²SCAN+SOC single point with band energies (44 atoms, 18 k-points, with a search for the band edges over many further k-points): 89 min on 16 vCPUs (Intel Xeon Platinum 8259CL).", "HSE06+SOC single point with band energies (44 atoms, 8 k-points, bands at 1 k-point): 26 min on 8 vCPUs (AMD EPYC).", "Together these used 29 vCPU-hours."]}}